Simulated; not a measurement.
{"formula": "MnAlSi", "space_group": "I4mm", "property": "point defect", "of": {"defect": "Si vacancy"}, "method": {"name": "r²SCAN supercell at one k-point, searched from several starting structures in PBEsol, corrected for its size, and set against HSE06's band edges", "program": "VASP 6.6.1, with our DFT code for the band edges and the permittivity, and pydefect 0.10.1 for the correction", "known_error": "This sort of defect wasn't checked systematically, but donors' levels deeper than 0.1 eV were 0.4 eV from measured ones on average, and anion vacancies' 0.6 eV; formation energies were 0.5 eV off for Schottky and Frenkel pairs, nearly all in halides, and a like calculation of neutral oxygen vacancies was 0.8 eV off."}, "notes": ["Charges from +2 to −4 were calculated, in a supercell of 60 atoms whose images lie 9.5 Å apart. There, at one mean-value k-point, away from Γ, VASP relaxed ten defect structures with PBEsol, and then, with r²SCAN, the best at each charge that the defect held. A relaxation stops, often at its first step in the second functional, once it is predicted to gain under 4 meV more in the first or 8 meV in the second, and that gain is counted. One that runs out of steps may have up to 50 meV left. The size correction (after Kumagai and Oba) uses a static permittivity of 37 to 43 by axis.", "The remaining notes are on the crystal's structure and ground state.", "In an intermetallic compound, boride, carbide or silicide of a transition metal, the gap in r²SCAN can be too wide as well as too narrow."], "caution": "Some of these results are doubtful; see the notes after them.", "structure": {"cell": {"a": 2.998, "c": 7.925}, "sites": [["Mn", "2a", 0, 0, 0], ["Al", "2a", 0, 0, 0.3272], ["Si", "2a", 0, 0, 0.6419]], "relaxed_in": "r²SCAN", "starting_structure": "a calculated one from the Alexandria database"}, "values": {"host_band_gap_eV": 2.04, "stable_charges": [-2, -3, -4], "further_charges_may_be_stable": true, "transition_levels": [{"charges": "-2/-3", "above_valence_band_eV": null, "below_conduction_band_eV": null}, {"charges": "-3/-4", "above_valence_band_eV": 1.29, "below_conduction_band_eV": 0.75}], "formation_energy_with_fermi_level_at_valence_band_top_eV": {"-2": null, "-3": 5.4, "-4": 6.69}, "formation_energy_with_fermi_level_in_mid_gap_eV": 2.34, "growth_for_these_energies": {"favours_the_defect": "most", "chemical_potentials_from_elements_at_0_K_eV": {"Si": -0.22}, "in_equilibrium_with": ["solid MnAl from the Materials Project"]}, "opposite_growth": {"chemical_potentials_from_elements_at_0_K_eV": {"Si": 0.0}, "in_equilibrium_with": ["elemental Si"], "adds_to_formation_energy_eV": 0.22}, "unpaired_electrons": {"-3": 1, "-4": 0}, "capture_of_a_carrier": {"charge_before": -4, "captures": "hole", "zero_phonon_line_eV": 1.29, "relaxation_energy_eV": 0.15, "mean_phonon_energy_meV": 43, "huang_rhys_factor": 3.5, "classical_barrier_to_nonradiative_capture_eV": 2.14, "emission_peak_if_radiative_eV": 1.14, "emission_width_at_300_K_eV": 0.23}}, "ground_state": {"method": "r²SCAN", "program": "our DFT code", "energy_above_hull_meV_per_atom": 30, "magnetic_order": "none"}, "notes_on_the_results": {"notes": ["Aligned by the mean electrostatic potential, HSE06's valence-band top lies 0.72 eV below r²SCAN's, and its conduction-band bottom 0.46 eV above r²SCAN's, whose gap is 0.87 eV with the supercell's settings. Unless it is said below, a deep level stays put while those edges move, so its depth changes by that edge's shift.", "The level (−2/−3) isn't given: a further hole may well be held like the one before it, but this method can't show how deeply. It isn't known whether the defect can turn positive.", "At a charge of −3, with one unpaired electron and 72% of the atoms' spin on one Mn, its 5 nearest Mn (at first 2.40 to 2.84 Å away) move about 0.1 Å outwards, and its 5 nearest Al (at first 2.49 to 2.58 Å away) move about 0.15 Å inwards. At a charge of −4, its 5 nearest Mn (at first 2.40 to 2.84 Å away) move about 0.1 Å outwards, and its 5 nearest Al (at first 2.49 to 2.58 Å away) move about 0.2 Å inwards.", "At a charge of −4 the defect can capture a hole from the valence-band top, which frees 1.29 eV. The atoms then move, by 1.0 amu^½ Å in mass-weighted distance, and give 0.15 eV to phonons, so the emission peaks at 1.14 eV. Of that relaxation, 0.03 eV is the correction for the cell's size, mostly for the ions' polarisation beyond it. The motion and its forces are only those within the cell. By the forces that set off that motion, the phonons' mean energy is 43 meV, and so the Huang–Rhys factor is 3.5. That makes the band 0.19 eV wide at half its height in the cold, and 0.23 eV at 300 K. The two states' parabolas cross 2.1 eV up, which is the classical barrier to capture without light. Any error in HSE06's gap passes into these energies. Stiff modes rule the phonons' mean energy, so the Huang–Rhys factor is a lower bound. In our tests in GaN, this method's emission peaks were 0.15 to 0.9 eV too low.", "Whether a charge more positive than −2 is stable isn't known, since that turns on an energy that this method can't give.", "These numbers aren't settled, and are only for information. With the Fermi level at the valence-band top, the formation energy came out at 5.27 eV or less at a charge of 0, 5.28 eV or less at −1 and 5.32 eV or less at −2. A bound isn't a run's energy, but that of the next charge with a weakly bound carrier added.", "With the Fermi level less than 0.37 eV below the conduction-band bottom its energy is below zero, so it would form until it had pushed the Fermi level back.", "The size correction reaches 1.7 eV, so the energy at a charge of −4 is less sure.", "The remaining notes are on the crystal's structure and ground state.", "The crystal lies 30 meV per atom above another structure of this formula, one from our own calculations in space group P4/nmm."]}, "run_times": {"this_property": ["Our DFT code, r²SCAN single point (3 atoms, 243 k-points): 5 s on 4 vCPUs (AMD EPYC).", "Our DFT code, HSE06 single point with band energies (3 atoms, 512 k-points, bands at 5 k-points): 7.5 min on 16 vCPUs (AMD EPYC).", "Our DFT code, r²SCAN single point with band energies (3 atoms, 512 k-points, bands at 4 k-points): 5 s on 4 vCPUs (AMD EPYC).", "Our DFT code, r²SCAN DFPT Γ-point phonons, permittivity and Born charges with their ground state (3 atoms, 800 k-points, further k-points of its own for the field's response): 6 s on 16 vCPUs (AMD EPYC).", "pydefect, finite-size charge corrections, 12 runs: 2 to 3 s each on 4 vCPUs, summing to 29 s.", "Its runs, timed or not, include those on the perfect crystal, and any on an element, but not those behind its hull of competing phases."]}}